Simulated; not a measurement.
{"formula": "PdTe2", "space_group": "P-3m1", "property": "surface energy and work function", "of": {"face": "(0 0 0 1)", "termination": "Te, with Pd at 1.37 Å beneath it as cut"}, "method": {"name": "r²SCAN+rVV10 on a slab", "program": "dft", "known_error": "In our r²SCAN tests, work functions were 0.2 eV too low on average and up to 0.7 (37 faces of 16 crystals), and five elements' mean surface energies within 21% of measurement; compounds' are untested."}, "notes": ["The surface stress is rough: in our test on one face of a metal, it went from 0.8 to 1.9 N/m with the mesh and the thickness.", "Layers, chains or molecules can stay where the learned potential left them, with forces under the limit, so the outer atoms' moves are unsure.", "The cut breaks no bond between nearest neighbours.", "The slab is bare and stoichiometric. A learned potential (PET-OMat) chose its cut and starting positions, from which r²SCAN+rVV10 relaxed it. A reconstruction may have been missed, and no other thickness was tried.", "The values leave out spin–orbit coupling."], "structure": {"cell": {"a": 4.052, "c": 5.162}, "sites": [["Pd", "1a", 0, 0, 0], ["Te", "2d", "1/3", "2/3", 0.2658]], "relaxed_in": "r²SCAN+rVV10", "starting_structure": "a measured one from the Crystallography Open Database", "slab": {"atoms": 9, "thickness_A": 15.5, "surface_cell": {"a": 4.05, "b": 4.05, "gamma": 120.0}}}, "values": {"surface_energy_J_per_m2": 0.36, "cleavage_energy_meV_per_A2": 45.4, "work_function_eV": 4.88, "tensile_surface_stress_averaged_over_directions_N_per_m": 0.7, "outer_atoms_move_out_from_slab_middle_A": {"Te": -0.02}}, "ground_state": {"method": "r²SCAN+rVV10", "program": "dft", "energy_above_hull_meV_per_atom": 0, "magnetic_order": "none"}, "run_times": {"this_property": ["The learned potential PET-OMat, first guess at the structure, which DFT may not use (3 atoms): 12 s on 4 vCPUs (Intel Xeon).", "The learned potential PET-OMat, screening and relaxations of candidate slabs, 3 runs (at most 112 atoms): from 24 s (1 face) to 78 s (12 faces) on 16 vCPUs (AMD EPYC), summing to 2.2 min.", "r²SCAN+rVV10 relaxation in a fixed cell, 3 runs (cell with vacuum): from 24 s (9 atoms, 81 k-points, 3 steps) to 3.1 min (15 atoms, 81 k-points, 7 steps) on 16 vCPUs, summing to 4.8 min.", "r²SCAN+rVV10 single point, 4 runs: from 8 s (3 atoms, 2,548 k-points) to 2.3 min (3 atoms, 4,508 k-points) on 4 vCPUs, summing to 3.9 min.", "r²SCAN+rVV10 single point, 2 runs (cell with vacuum): 26 s (12 atoms, 154 k-points) and 45 s (15 atoms, 196 k-points) on 16 vCPUs (AMD EPYC).", "Together these used 2.5 vCPU-hours.", "These runs were for 3 cuts of its faces together."]}}